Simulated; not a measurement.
{"formula": "NiSO4", "space_group": "Cmcm", "property": "relaxed structure and ground state", "method": {"name": "rev-vdW-DF2", "program": "VASP 6.6.1", "in_general": "The crystal is relaxed with density functional theory in VASP, a plane-wave PAW code, using rev-vdW-DF2, a nonlocal van der Waals functional, with spin. DFT starts from a learned potential's guess (PET-MAD or PET-OMat) where that lies near the starting structure, and from the starting structure too where the guess goes far. A few collinear magnetic orders are tried wherever a moment survives, and the relaxation keeps the starting symmetry unless such an order lowers it. All this is at 0 K, for perfectly ordered crystals, without zero-point energy, spin–orbit coupling or a Hubbard U. VASP gives the energies, forces and stresses, and our own optimiser moves the atoms and the cell, with the stress corrected for the finite cutoff.", "caveats": ["This functional's exchange is a GGA's, which makes a magnetic insulator's gap far too narrow, or closes it. In our test rev-vdW-DF2 gave NiCl₂ 1.0 eV, where HSE06 gave 4.2."]}, "notes": ["This functional's exchange is a GGA's, which makes a magnetic insulator's gap far too narrow, or closes it. In our test rev-vdW-DF2 gave NiCl₂ 1.0 eV, where HSE06 gave 4.2."], "values": {"volume_Å3_per_atom": 10.66, "density_g_per_cm3": 4.02, "formation_energy_eV_per_atom": -1.183, "band_gap_eV": 1.07, "least_direct_gap_eV": 1.17, "magnetic_order": "antiferromagnetic", "net_spin_moment_μB_per_formula_unit": 0.0, "largest_atomic_spin_moment_μB": 1.57}, "structure": {"cell": {"a": 5.191, "b": 7.846, "c": 6.279}, "sites": [["Ni", "4a", 0, 0, 0], ["S", "4c", 0, 0.3528, 0.25], ["O", "8f", 0, 0.2529, 0.0522], ["O", "8g", 0.2365, 0.4684, 0.25]], "relaxed_in": "rev-vdW-DF2", "starting_structure": "a measured one from the Crystallography Open Database", "before_relaxation": {"space_group": "Cmcm", "cell": {"a": 5.155, "b": 7.842, "c": 6.338}, "sites": [["Ni", "4a", 0, 0, 0], ["S", "4c", 0, 0.36, 0.25], ["O", "8f", 0, 0.25, 0.05], ["O", "8g", 0.25, 0.48, 0.25]]}}, "measured": ["Measured at an unlisted temperature: a = 5.155 Å, b = 7.842 Å and c = 6.338 Å (Dimaras, Acta Crystallographica 10, 313, 1957; COD 2310561). The relaxed volume is 0.2% smaller. In the measured cell, the relaxed fractional coordinates put every atom within 0.12 Å of its measured place. One S atom's 4 nearest O in the measured crystal lie at a mean of 1.56 Å, and in the relaxed one the same atoms lie at a mean of 1.50 Å. Either the calculation or the measurement may be at fault, since published coordinates are often much less sure than the cell."], "notes_on_the_results": {"notes": ["Relaxed NiSO₄: space group Cmcm, 12 atoms in the primitive cell, 10.66 Å³ per atom, 4.02 g/cm³", "Neighbours: Ni has 6 O (2 at 2.01 and 4 at 2.10 Å) [NiO₆ octahedron, angles 81 to 99°]. S has 4 O (2 at 1.47 and 2 at 1.53 Å). O1 has 1 S at 1.47 Å and 1 Ni at 2.01 Å (S–O–Ni 132°). O2 has 1 S at 1.53 Å and 2 Ni at 2.10 Å. The shortest Ni–Ni distance is 3.14 Å.", "DFT ends in this structure both from the starting structure and from a learned potential's guess.", "Formation energy: −1.183 eV per atom, from ferromagnetic fcc Ni (space group Fm-3m), orthorhombic S₈ (space group Fddd) and O₂ molecules.", "Magnetism: antiferromagnetic, with no net moment. Spins are parallel out to 3.14 Å, and opposed in all of the Ni–Ni pairs at 4.70 Å and in none at 5.19 Å. The spins form alternating (010) layers, 3.9 Å apart. The moments within atomic spheres, whose radii are about 0.4 of each atom's shortest bond and so grow with it, are Ni ±1.57, O2 ±0.07 μB.", "This is the lowest state found from ten collinear starts. On the structure relaxed from parallel spins, rougher runs with fewer k-points give the states these energies in meV per Ni, by the share of Ni–Ni pairs that are opposed: this order (none at 3.14 Å and all at 4.71 Å), −40; all at 3.14 Å and none at 4.71 Å, −35; all at 3.14 Å and half at 4.71 Å, −32; none at 3.14 Å and half at 4.71 Å, −30; parallel, 0. With each relaxed and with the full k-points, this state lies 38 meV per Ni below parallel spins. The list leaves out further states, from −30 up.", "Band gap (rev-vdW-DF2): 1.07 eV, indirect. The least direct gap is 1.17 eV. That is in the zone of the magnetic cell, which is twice as large as the crystal's primitive cell and folds its bands."]}, "run_times": {"this_calculation": ["VASP, rev-vdW-DF2 single point, 12 runs (12 atoms): from 36 s (72 k-points, light settings) to 2.4 min (192 k-points, spin-polarised) on 16 vCPUs, summing to 17 min.", "VASP, rev-vdW-DF2 single point, 8 runs (24 atoms, spin-polarised): from 91 s (36 k-points, light settings) to 11 min (42 k-points, light settings) on 32 vCPUs, summing to 26 min.", "The learned potential PET-OMat, finite-difference Hessian to precondition DFT's relaxation, 3 runs: from 11 s (12 atoms) to 11 s (24 atoms) on 4 vCPUs (AMD EPYC), summing to 33 s.", "VASP, rev-vdW-DF2 relaxation, 2 runs (12 atoms, spin-polarised): 3.8 min (48 k-points, 5 steps) and 5.0 min (96 k-points, 4 steps) on 16 vCPUs.", "VASP, rev-vdW-DF2 relaxation (24 atoms, 24 k-points, spin-polarised, 3 steps): 9.8 min on 32 vCPUs (AMD EPYC).", "VASP, rev-vdW-DF2 single point with band energies (24 atoms, 72 k-points, bands at 125 k-points, spin-polarised): 11 min on 32 vCPUs (Intel Xeon).", "Together these used 32 vCPU-hours."]}}